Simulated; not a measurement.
{"series": "ZrO2 with 2n N on anion sites and n anion vacancies, in a cell of 32 formula units, stress-free", "what_changes": "the number n", "about": "These values are gathered from the members' own records, and the series may have further members that aren't given here. A pair of members is compared in the methods that have both. The methods disagree on it if two put it in opposite orders, each by more than any stated margin, and it's otherwise too close to tell if one is within that margin. Signs are counted likewise. A percentage is null where the mean size is within the margin. Agreement between methods doesn't show that they're right.", "quantities": [{"quantity": "the monoclinic (P2₁/c) phase's energy over the polar phase's, in meV per formula unit"}, {"quantity": "the tetragonal (P4₂/nmc) phase's energy over the polar phase's, in meV per formula unit"}, {"quantity": "the polar phase's gap, in eV", "methods_and_checks": ["DFT, from structures that the learned potential PET-MAD proposed. Each semilocal functional has its own relaxations, and any other method is a single point on those of r²SCAN+rVV10. The gap counts a defect's level. The nearest checks against measurements follow. The HSE06 gap, against a film of Hf0.5Zr0.5O2: 6% too high on 1 value (mark 10%). This met our marks."], "agreement": {"margin": 0.03, "all methods": {"on_each_pair's_order": {"agree": 3, "disagree": 0}}, "r²SCAN against r²SCAN+rVV10": {"on_each_pair's_order": {"agree": 3, "disagree": 0}, "mean_difference": 0.0233, "mean_absolute_difference_as_percent_of_the_mean_size": 0.6}, "PBEsol against r²SCAN+rVV10": {"on_each_pair's_order": {"agree": 3, "disagree": 0}, "mean_difference": -0.44, "mean_absolute_difference_as_percent_of_the_mean_size": 11.4}, "LDA against r²SCAN+rVV10": {"on_each_pair's_order": {"agree": 3, "disagree": 0}, "mean_difference": -0.443, "mean_absolute_difference_as_percent_of_the_mean_size": 11.4}, "HSE06 against r²SCAN+rVV10": {"on_each_pair's_order": {"agree": 3, "disagree": 0}, "mean_difference": 1.01, "mean_absolute_difference_as_percent_of_the_mean_size": 26.0}}}, {"quantity": "the barrier to uniform reversal by the tetragonal structure, in meV per formula unit"}, {"quantity": "the barrier to uniform reversal across the cation planes, in meV per formula unit"}, {"quantity": "the barrier on the lowest free path found, in meV per formula unit"}, {"quantity": "the polarisation that reverses by the tetragonal structure, in μC/cm²", "methods_and_checks": ["DFT, from structures that the learned potential PET-MAD proposed. Each semilocal functional has its own relaxations, and any other method is a single point on those of r²SCAN+rVV10. The nearest checks against measurements follow, for r²SCAN+rVV10. The polarisation by the tetragonal route, against spontaneous ones inferred from Y-doped HfO2 films: 12% off on 3 values (mark 20%). This met our marks. That polarisation, against √3 times the remanent one of (111) HfO2 films with Ce, Y or Zr: 2.1 times as large on 5 values (mark 20%); the changes are 46% off; 2 of 2 go the right way. This missed our marks. A remanent value counts only the part of a film that is polar and switches."], "agreement": {"margin": 0.3, "all methods": {"on_each_pair's_order": {"agree": 1, "disagree": 0}}, "r²SCAN against r²SCAN+rVV10": {"on_each_pair's_order": {"agree": 1, "disagree": 0}, "mean_difference": -1.85, "mean_absolute_difference_as_percent_of_the_mean_size": 3.6}, "PBEsol against r²SCAN+rVV10": {"on_each_pair's_order": {"agree": 1, "disagree": 0}, "mean_difference": 0.85, "mean_absolute_difference_as_percent_of_the_mean_size": 1.7}, "LDA against r²SCAN+rVV10": {"on_each_pair's_order": {"agree": 1, "disagree": 0}, "mean_difference": 2.5, "mean_absolute_difference_as_percent_of_the_mean_size": 4.9}}}, {"quantity": "the polarisation that reverses across the cation planes, in μC/cm²", "methods_and_checks": ["DFT, from structures that the learned potential PET-MAD proposed. Each semilocal functional has its own relaxations, and any other method is a single point on those of r²SCAN+rVV10. The nearest checks against measurements follow, for r²SCAN+rVV10. The polarisation by the tetragonal route, against spontaneous ones inferred from Y-doped HfO2 films: 12% off on 3 values (mark 20%). This met our marks. That polarisation, against √3 times the remanent one of (111) HfO2 films with Ce, Y or Zr: 2.1 times as large on 5 values (mark 20%); the changes are 46% off; 2 of 2 go the right way. This missed our marks. A remanent value counts only the part of a film that is polar and switches."], "agreement": {"margin": 0.3, "all methods": {"on_each_pair's_order": {"agree": 0, "disagree": 0, "too_close_to_tell": 1}}, "r²SCAN against r²SCAN+rVV10": {"on_each_pair's_order": {"agree": 0, "disagree": 0, "too_close_to_tell": 1}, "mean_difference": 1.15, "mean_absolute_difference_as_percent_of_the_mean_size": 1.7}, "PBEsol against r²SCAN+rVV10": {"on_each_pair's_order": {"agree": 0, "disagree": 0, "too_close_to_tell": 1}, "mean_difference": -0.3, "mean_absolute_difference_as_percent_of_the_mean_size": 0.5}, "LDA against r²SCAN+rVV10": {"on_each_pair's_order": {"agree": 0, "disagree": 0, "too_close_to_tell": 1}, "mean_difference": -0.2, "mean_absolute_difference_as_percent_of_the_mean_size": 0.3}}}]}